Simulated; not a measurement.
{"formula": "CsMoO(P2O7)", "space_group": "P2_1/c", "property": "altermagnetism and spin splitting", "method": {"name": "r²SCAN+U (U = 2.7 eV on Mo)", "program": "dft", "known_error": "Its classing of a given order agreed with a second analysis for all 137 antiferromagnets in our tests, so it is as sure as the calculated order and structure."}, "notes": ["In the calculated order, spins are opposed in all of the Mo–Mo pairs at 5.16 Å and in none at 5.26 Å. The real crystal's pattern can be another.", "The remaining notes are on the crystal's structure and ground state.", "The gap in r²SCAN+U may be too narrow, but a U on Mo or W can also open a gap in a crystal that is really a metal.", "r²SCAN+U can choose the wrong magnetic order, or give one to a crystal that really has none.", "A U can give moments to a compound with one d electron that really has none, as it does the metal SrVO₃, and VO₂, whose ions really pair."], "values": {"is_altermagnet": false, "largest_spin_moment_within_a_sphere_μB": 0.43, "best_other_order_less_best_altermagnet_meV_per_magnetic_atom": -1.7}, "structure": {"cell": {"a": 5.16, "b": 11.869, "c": 12.99, "beta": 111.51}, "sites": [["Cs", "4e", 0.2193, 0.1557, 0.4497], ["Mo", "4e", 0.4507, 0.5492, 0.6895], ["P", "4e", 0.0418, 0.6719, 0.8069], ["P", "4e", 0.1388, 0.6006, 0.4165], ["O", "4e", 0.1296, 0.6975, 0.33], ["O", "4e", 0.1483, 0.6046, 0.91], ["O", "4e", 0.161, 0.0684, 0.1014], ["O", "4e", 0.1617, 0.6435, 0.7184], ["O", "4e", 0.279, 0.1783, 0.7486], ["O", "4e", 0.2876, 0.5065, 0.3817], ["O", "4e", 0.2894, 0.6444, 0.5322], ["O", "4e", 0.4453, 0.5278, 0.1944]], "relaxed_in": "r²SCAN+U (U = 2.7 eV on Mo)", "starting_structure": "a measured one from the Crystallography Open Database"}, "ground_state": {"method": "r²SCAN+U", "program": "dft", "energy_above_hull_meV_per_atom": 0, "magnetic_order": "antiferromagnetic"}, "notes_on_the_results": {"notes": ["It isn't an altermagnet, since a translation takes one spin's atoms to the other's, which makes the two spins' bands the same at every k-point. Of the orders that were searched, the best altermagnet lies 1.7 meV per Mo higher. That compares the best order of each sort on the structure and k-points of the search's rougher runs, and so leaves out what each gains by relaxing."]}}